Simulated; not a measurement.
{"material": "amorphous Ti₀.₉Mg₀.₁O₁.₉ on 4H-SiC", "family": "amorphous insulators on GaN and silicon carbide", "design": {"channel": "4H-SiC", "host": "Ti", "guest": "Mg", "share": 0.1, "nitrogen": 0}, "what": "one periodic stack of amorphous Ti₀.₉Mg₀.₁O₁.₉ and 4H-SiC(0001), with two interfaces", "formula": "Mg3Ti31C120H24O77Si120", "method": "Quenched from the melt with the learned potential PET-MAD, and partly relaxed in r²SCAN with the channel's inner planes held. The barriers use this stack's line-up, HSE06 edges for the channel, and dielectric-dependent PBE0 edges for the vibrating glass. The channel is two mirrored halves, whose backs are capped with hydrogen and face each other across a gap.", "check_against_measurements": {"summary": "Barriers for holes were compared with 18 photoemission values from three groups, mostly of simple oxides on GaN. A change of insulator within one group's values was 0.63 eV off, against 1.03 eV for predicting no change, but among the metal oxides alone it was hardly better than predicting no change. Barriers for electrons failed the same check (1.6 eV off, no better than no change), and oxynitrides, the interface's own dipole and the other properties are unchecked.", "properties": {"barrier for holes": {"bar": "missed, with an error in a change of 0.63 eV, where 0.5 was allowed and predicting no change gives 1.03", "least_change_taken_as_resolved": "0.65 eV"}}, "failed": {"barrier for electrons": "an error in a change of 1.63 eV, against a bar of 0.50 and 1.60 for predicting no change"}}, "known_limit": "Against 12 measured cases on GaN and SiC, ten of this method's conduction edges were within about 0.8 eV, as often high as low. MgO's was about 3 eV too low, and that of an oxide of Al and Ti 1.5 eV too high. So a change in the barrier for electrons between insulators was no better than predicting none.", "caveats": ["By our own rule, a cell is partly crystallised if its cations' strongest Bragg peak is over half a perfect crystal's. Glassy ones have 0.15 to 0.4 of it, and some lie between.", "The hybrid's gaps of these glasses can miss those of real films by about 2 eV either way. Silica's is 9.9 eV against a measured 8.9 (Afanas'ev and Stesmans, 2000), and MgO's barriers on GaN are 2.3 eV for holes and 0.1 for electrons, against a measured 1.2 and 2.8 (Supardan and colleagues, 2019)."], "quench_ps": 14.4, "partly_crystallised": false, "strongest_bragg_peak_of_the_cations": 0.334, "barriers_ev": {"electrons": -0.229, "holes": 1.741}, "r2scan_gap_at_one_k_point_ev": 1.612, "largest_force_left_ev_angstrom": 0.104, "structure_from_learned_potential": {"lattice_angstrom": [[9.228, 5.328, 0.0], [-9.228, 5.328, 0.0], [0.0, 0.0, 44.68]], "sites_fractional": [["Si", 0.9999, 0.5064, 0.6138], ["Si", 0.167, 0.8358, 0.6126], ["Si", 0.0042, 0.0049, 0.6142], ["Si", 0.1661, 0.3339, 0.6129], ["Si", 0.3322, 0.6704, 0.6112], ["Si", 0.3347, 0.1716, 0.6145], ["Si", 0.4992, 0.5054, 0.6152], ["Si", 0.6646, 0.8351, 0.6133], ["Si", 0.5026, 0.0024, 0.6132], ["Si", 0.6696, 0.3379, 0.6134], ["Si", 0.8364, 0.6736, 0.614], ["Si", 0.8312, 0.1702, 0.6143], ["C", 0.1657, 0.6691, 0.5983], ["C", 0.3352, 0.0038, 0.6001], ["C", 0.1673, 0.1693, 0.599], ["C", 0.332, 0.5019, 0.5992], ["C", 0.4997, 0.8357, 0.5983], ["C", 0.5018, 0.3383, 0.6005], ["C", 0.6677, 0.6696, 0.6], ["C", 0.8349, 0.0034, 0.6007], ["C", 0.6665, 0.1699, 0.5989], ["C", 0.834, 0.5052, 0.5993], ["C", 0.0013, 0.8385, 0.5992], ["C", 0.9995, 0.3369, 0.6003], ["Si", 0.1661, 0.6668, 0.5566], ["Si", 0.3338, 0.0009, 0.5575], ["Si", 0.1666, 0.1668, 0.5571], ["Si", 0.3332, 0.5, 0.5571], ["Si", 0.5, 0.8338, 0.5566], ["Si", 0.5003, 0.3343, 0.5578], ["Si", 0.6667, 0.6668, 0.5575], ["Si", 0.8338, 0.0006, 0.5577], ["Si", 0.6665, 0.1672, 0.5571], ["Si", 0.8333, 0.501, 0.5572], ["Si", 1.0, 0.8343, 0.5571], ["Si", 0.9997, 0.334, 0.5575], ["C", 0.1667, 0.5, 0.543], ["C", 0.3333, 0.8333, 0.543], ["C", 0.1667, 1.0, 0.543], ["C", 0.3333, 0.3333, 0.543], ["C", 0.5, 0.6667, 0.543], ["C", 0.5, 0.1667, 0.543], ["C", 0.6667, 0.5, 0.543], ["C", 0.8333, 0.8333, 0.543], ["C", 0.6667, 1.0, 0.543], ["C", 0.8333, 0.3333, 0.543], ["C", 0.0, 0.6667, 0.543], ["C", 0.0, 0.1667, 0.543], ["Si", 0.1667, 0.5, 0.5006], ["Si", 0.3333, 0.8333, 0.5006], ["Si", 0.1667, 1.0, 0.5006], ["Si", 0.3333, 0.3333, 0.5006], ["Si", 0.5, 0.6667, 0.5006], ["Si", 0.5, 0.1667, 0.5006], ["Si", 0.6667, 0.5, 0.5006], ["Si", 0.8333, 0.8333, 0.5006], ["Si", 0.6667, 1.0, 0.5006], ["Si", 0.8333, 0.3333, 0.5006], ["Si", 0.0, 0.6667, 0.5006], ["Si", 0.0, 0.1667, 0.5006], ["C", 0.1667, 0.6667, 0.4865], ["C", 0.3333, 0.0, 0.4865], ["C", 0.1667, 0.1667, 0.4865], ["C", 0.3333, 0.5, 0.4865], ["C", 0.5, 0.8333, 0.4865], ["C", 0.5, 0.3333, 0.4865], ["C", 0.6667, 0.6667, 0.4865], ["C", 0.8333, 0.0, 0.4865], ["C", 0.6667, 0.1667, 0.4865], ["C", 0.8333, 0.5, 0.4865], ["C", 0.0, 0.8333, 0.4865], ["C", 0.0, 0.3333, 0.4865], ["Si", 0.1667, 0.6667, 0.4443], ["Si", 0.3333, 0.0, 0.4443], ["Si", 0.1667, 0.1667, 0.4443], ["Si", 0.3333, 0.5, 0.4443], ["Si", 0.5, 0.8333, 0.4443], ["Si", 0.5, 0.3333, 0.4443], ["Si", 0.6667, 0.6667, 0.4443], ["Si", 0.8333, 0.0, 0.4443], ["Si", 0.6667, 0.1667, 0.4443], ["Si", 0.8333, 0.5, 0.4443], ["Si", 0.0, 0.8333, 0.4443], ["Si", 0.0, 0.3333, 0.4443], ["C", 1.0, 0.5, 0.4303], ["C", 0.1667, 0.8333, 0.4303], ["C", 0.0, 0.0, 0.4303], ["C", 0.1667, 0.3333, 0.4303], ["C", 0.3333, 0.6667, 0.4303], ["C", 0.3333, 0.1667, 0.4303], ["C", 0.5, 0.5, 0.4303], ["C", 0.6667, 0.8333, 0.4303], ["C", 0.5, 1.0, 0.4303], ["C", 0.6667, 0.3333, 0.4303], ["C", 0.8333, 0.6667, 0.4303], ["C", 0.8333, 0.1667, 0.4303], ["Si", 1.0, 0.5, 0.3879], ["Si", 0.1667, 0.8333, 0.3879], ["Si", 0.0, 0.0, 0.3879], ["Si", 0.1667, 0.3333, 0.3879], ["Si", 0.3333, 0.6667, 0.3879], ["Si", 0.3333, 0.1667, 0.3879], ["Si", 0.5, 0.5, 0.3879], ["Si", 0.6667, 0.8333, 0.3879], ["Si", 0.5, 1.0, 0.3879], ["Si", 0.6667, 0.3333, 0.3879], ["Si", 0.8333, 0.6667, 0.3879], ["Si", 0.8333, 0.1667, 0.3879], ["C", 0.1667, 0.6667, 0.3738], ["C", 0.3333, 0.0, 0.3738], ["C", 0.1667, 0.1667, 0.3738], ["C", 0.3333, 0.5, 0.3738], ["C", 0.5, 0.8333, 0.3738], ["C", 0.5, 0.3333, 0.3738], ["C", 0.6667, 0.6667, 0.3738], ["C", 0.8333, 0.0, 0.3738], ["C", 0.6667, 0.1667, 0.3738], ["C", 0.8333, 0.5, 0.3738], ["C", 0.0, 0.8333, 0.3738], ["C", 0.0, 0.3333, 0.3738], ["H", 0.1667, 0.6667, 0.3499], ["H", 0.3333, 0.0, 0.3499], ["H", 0.1667, 0.1667, 0.3499], ["H", 0.3333, 0.5, 0.3499], ["H", 0.5, 0.8333, 0.3499], ["H", 0.5, 0.3333, 0.3499], ["H", 0.6667, 0.6667, 0.3499], ["H", 0.8333, 0.0, 0.3499], ["H", 0.6667, 0.1667, 0.3499], ["H", 0.8333, 0.5, 0.3499], ["H", 0.0, 0.8333, 0.3499], ["H", 0.0, 0.3333, 0.3499], ["Si", 0.9984, 0.4984, 0.9994], ["Si", 0.1697, 0.8378, 0.9995], ["Si", 0.0003, 0.001, 0.0004], ["Si", 0.1693, 0.3363, 0.0011], ["Si", 0.3334, 0.671, 0.0003], ["Si", 0.334, 0.1692, 0.0003], ["Si", 0.5027, 0.5001, 0.9998], ["Si", 0.6693, 0.8368, 0.0002], ["Si", 0.5019, 0.0013, 0.9989], ["Si", 0.6695, 0.338, 0.9998], ["Si", 0.8338, 0.669, 0.9991], ["Si", 0.8344, 0.1682, 0.9997], ["C", 0.165, 0.6681, 0.0135], ["C", 0.3362, 0.0029, 0.0137], ["C", 0.167, 0.1677, 0.0144], ["C", 0.3369, 0.5042, 0.0137], ["C", 0.5019, 0.8359, 0.014], ["C", 0.5011, 0.3339, 0.0142], ["C", 0.6672, 0.6683, 0.0137], ["C", 0.8352, 0.0028, 0.0143], ["C", 0.6675, 0.169, 0.0133], ["C", 0.8347, 0.5035, 0.014], ["C", 0.0013, 0.8342, 0.0136], ["C", 0.001, 0.3337, 0.0141], ["Si", 0.1659, 0.6669, 0.056], ["Si", 0.3341, 0.0005, 0.0561], ["Si", 0.1665, 0.1666, 0.0565], ["Si", 0.3344, 0.5011, 0.0562], ["Si", 0.5004, 0.8338, 0.0562], ["Si", 0.5003, 0.3333, 0.0564], ["Si", 0.6666, 0.6668, 0.0561], ["Si", 0.8337, 0.0007, 0.0564], ["Si", 0.6666, 0.167, 0.0559], ["Si", 0.8337, 0.5009, 0.0561], ["Si", 0.0001, 0.833, 0.0561], ["Si", 0.9999, 0.3331, 0.0563], ["C", 0.1667, 0.5, 0.0703], ["C", 0.3333, 0.8333, 0.0703], ["C", 0.1667, 1.0, 0.0703], ["C", 0.3333, 0.3333, 0.0703], ["C", 0.5, 0.6667, 0.0703], ["C", 0.5, 0.1667, 0.0703], ["C", 0.6667, 0.5, 0.0703], ["C", 0.8333, 0.8333, 0.0703], ["C", 0.6667, 1.0, 0.0703], ["C", 0.8333, 0.3333, 0.0703], ["C", 0.0, 0.6667, 0.0703], ["C", 0.0, 0.1667, 0.0703], ["Si", 0.1667, 0.5, 0.1127], ["Si", 0.3333, 0.8333, 0.1127], ["Si", 0.1667, 1.0, 0.1127], ["Si", 0.3333, 0.3333, 0.1127], ["Si", 0.5, 0.6667, 0.1127], ["Si", 0.5, 0.1667, 0.1127], ["Si", 0.6667, 0.5, 0.1127], ["Si", 0.8333, 0.8333, 0.1127], ["Si", 0.6667, 1.0, 0.1127], ["Si", 0.8333, 0.3333, 0.1127], ["Si", 0.0, 0.6667, 0.1127], ["Si", 0.0, 0.1667, 0.1127], ["C", 0.1667, 0.6667, 0.1268], ["C", 0.3333, 0.0, 0.1268], ["C", 0.1667, 0.1667, 0.1268], ["C", 0.3333, 0.5, 0.1268], ["C", 0.5, 0.8333, 0.1268], ["C", 0.5, 0.3333, 0.1268], ["C", 0.6667, 0.6667, 0.1268], ["C", 0.8333, 0.0, 0.1268], ["C", 0.6667, 0.1667, 0.1268], ["C", 0.8333, 0.5, 0.1268], ["C", 0.0, 0.8333, 0.1268], ["C", 0.0, 0.3333, 0.1268], ["Si", 0.1667, 0.6667, 0.1691], ["Si", 0.3333, 0.0, 0.1691], ["Si", 0.1667, 0.1667, 0.1691], ["Si", 0.3333, 0.5, 0.1691], ["Si", 0.5, 0.8333, 0.1691], ["Si", 0.5, 0.3333, 0.1691], ["Si", 0.6667, 0.6667, 0.1691], ["Si", 0.8333, 0.0, 0.1691], ["Si", 0.6667, 0.1667, 0.1691], ["Si", 0.8333, 0.5, 0.1691], ["Si", 0.0, 0.8333, 0.1691], ["Si", 0.0, 0.3333, 0.1691], ["C", 1.0, 0.5, 0.183], ["C", 0.1667, 0.8333, 0.183], ["C", 0.0, 0.0, 0.183], ["C", 0.1667, 0.3333, 0.183], ["C", 0.3333, 0.6667, 0.183], ["C", 0.3333, 0.1667, 0.183], ["C", 0.5, 0.5, 0.183], ["C", 0.6667, 0.8333, 0.183], ["C", 0.5, 1.0, 0.183], ["C", 0.6667, 0.3333, 0.183], ["C", 0.8333, 0.6667, 0.183], ["C", 0.8333, 0.1667, 0.183], ["Si", 1.0, 0.5, 0.2254], ["Si", 0.1667, 0.8333, 0.2254], ["Si", 0.0, 0.0, 0.2254], ["Si", 0.1667, 0.3333, 0.2254], ["Si", 0.3333, 0.6667, 0.2254], ["Si", 0.3333, 0.1667, 0.2254], ["Si", 0.5, 0.5, 0.2254], ["Si", 0.6667, 0.8333, 0.2254], ["Si", 0.5, 1.0, 0.2254], ["Si", 0.6667, 0.3333, 0.2254], ["Si", 0.8333, 0.6667, 0.2254], ["Si", 0.8333, 0.1667, 0.2254], ["C", 0.1667, 0.6667, 0.2395], ["C", 0.3333, 0.0, 0.2395], ["C", 0.1667, 0.1667, 0.2395], ["C", 0.3333, 0.5, 0.2395], ["C", 0.5, 0.8333, 0.2395], ["C", 0.5, 0.3333, 0.2395], ["C", 0.6667, 0.6667, 0.2395], ["C", 0.8333, 0.0, 0.2395], ["C", 0.6667, 0.1667, 0.2395], ["C", 0.8333, 0.5, 0.2395], ["C", 0.0, 0.8333, 0.2395], ["C", 0.0, 0.3333, 0.2395], ["H", 0.1667, 0.6667, 0.2635], ["H", 0.3333, 0.0, 0.2635], ["H", 0.1667, 0.1667, 0.2635], ["H", 0.3333, 0.5, 0.2635], ["H", 0.5, 0.8333, 0.2635], ["H", 0.5, 0.3333, 0.2635], ["H", 0.6667, 0.6667, 0.2635], ["H", 0.8333, 0.0, 0.2635], ["H", 0.6667, 0.1667, 0.2635], ["H", 0.8333, 0.5, 0.2635], ["H", 0.0, 0.8333, 0.2635], ["H", 0.0, 0.3333, 0.2635], ["O", 0.1607, 0.5618, 0.8601], ["Ti", 0.6831, 0.4918, 0.9354], ["O", 0.675, 0.6708, 0.9157], ["O", 0.4764, 0.6672, 0.6951], ["Ti", 0.4586, 0.4674, 0.8365], ["Ti", 0.1476, 0.6342, 0.7681], ["O", 0.8345, 0.1721, 0.7421], ["O", 0.1901, 0.8624, 0.9625], ["Ti", 0.686, 0.1769, 0.6779], ["O", 0.3612, 0.5033, 0.9149], ["O", 0.6542, 0.8799, 0.7561], ["O", 0.8497, 0.6857, 0.6507], ["Ti", 0.8299, 0.4999, 0.6784], ["O", 0.1692, 0.3284, 0.6503], ["Ti", 0.3823, 0.5071, 0.7712], ["O", 0.0074, 0.3568, 0.9073], ["O", 0.328, 0.1553, 0.7437], ["Mg", 0.1006, 0.2534, 0.8838], ["Ti", 0.6653, 0.0143, 0.9344], ["O", 0.8746, 0.3269, 0.7975], ["O", 0.3431, 0.3746, 0.6954], ["O", 0.434, 0.8606, 0.8074], ["O", 0.4127, 0.5912, 0.8103], ["Ti", 0.1855, 0.1718, 0.6785], ["O", 0.4006, 0.8428, 0.8606], ["O", 0.4481, 0.9817, 0.7469], ["Ti", 0.6694, 0.3522, 0.8746], ["O", 0.7921, 0.968, 0.9144], ["O", 0.1781, 0.5377, 0.6943], ["O", 0.6893, 0.3426, 0.6502], ["O", 0.341, 0.6649, 0.758], ["Ti", 0.5252, 0.85, 0.6763], ["O", 0.6159, 0.453, 0.8512], ["Ti", 0.8321, 0.8478, 0.9349], ["O", 0.7039, 0.1739, 0.9151], ["O", 0.179, 0.1184, 0.7916], ["Ti", 0.9928, 0.4078, 0.8295], ["O", 0.8619, 0.8751, 0.7034], ["O", 0.6961, 0.5241, 0.6977], ["O", 0.8254, 0.1669, 0.9627], ["Ti", 0.1721, 0.0203, 0.9362], ["O", 0.1591, 0.8227, 0.6488], ["Mg", 0.1341, 0.175, 0.8283], ["O", 0.8208, 0.6713, 0.9623], ["Ti", 0.2972, 0.5027, 0.6733], ["O", 0.5142, 0.5299, 0.7431], ["Ti", 0.1233, 0.9225, 0.8754], ["O", 0.6504, 0.3158, 0.7604], ["Ti", 0.3356, 0.6833, 0.8377], ["O", 0.5027, 0.9905, 0.9621], ["O", 0.1892, 0.3462, 0.9646], ["O", 0.3245, 0.1775, 0.6503], ["Ti", 0.5299, 0.5266, 0.7027], ["O", 0.2079, 0.3554, 0.7634], ["O", 0.9843, 0.4733, 0.9636], ["Ti", 0.1483, 0.1643, 0.7527], ["O", 0.0167, 0.723, 0.8701], ["O", 0.5198, 0.9995, 0.6497], ["Ti", 0.8303, 0.3265, 0.7579], ["O", 0.8694, 0.4229, 0.8583], ["O", 0.5576, 0.3698, 0.9087], ["O", 0.505, 0.4792, 0.9629], ["O", 0.9997, 0.5251, 0.6503], ["O", 0.8067, 0.3417, 0.6992], ["Ti", 0.3231, 0.35, 0.9396], ["Ti", 0.0272, 0.5738, 0.8856], ["O", 0.3246, 0.6738, 0.6485], ["O", 0.3237, 0.6869, 0.9641], ["O", 0.8177, 0.1756, 0.6504], ["O", 0.4551, 0.393, 0.7955], ["O", 0.9994, 0.9895, 0.9637], ["O", 0.4426, 0.1113, 0.8015], ["O", 0.1719, 0.9926, 0.6961], ["Ti", 0.8155, 0.9955, 0.7334], ["O", 0.5064, 0.1481, 0.696], ["Mg", 0.2217, 0.9648, 0.7957], ["O", 0.4923, 0.831, 0.9167], ["Ti", 0.473, 0.2484, 0.7746], ["O", 0.0277, 0.2713, 0.842], ["O", 0.1966, 0.1938, 0.9166], ["Ti", 0.356, 0.0183, 0.7144], ["O", 0.0214, 0.0112, 0.6516], ["O", 0.3001, 0.3322, 0.8517], ["O", 0.0915, 0.1761, 0.7112], ["O", 0.9589, 0.0162, 0.7571], ["Ti", 0.9774, 0.8472, 0.6808], ["Ti", 0.4809, 0.8586, 0.7669], ["O", 0.6455, 0.8335, 0.6494], ["O", 0.0026, 0.8903, 0.9143], ["Ti", 0.8779, 0.3369, 0.9336], ["Ti", 0.3127, 0.8064, 0.9363], ["O", 0.2484, 0.96, 0.8408], ["O", 0.1493, 0.5776, 0.807], ["O", 0.9992, 0.6802, 0.6956], ["O", 0.0683, 0.045, 0.8633], ["O", 0.1614, 0.8028, 0.7696], ["O", 0.3323, 0.8401, 0.6956], ["O", 0.4724, 0.6367, 0.8622], ["O", 0.6808, 0.3571, 0.9631], ["O", 0.3205, 0.1738, 0.9634], ["Ti", 0.5082, 0.6717, 0.9024], ["Ti", 0.4382, 0.0058, 0.8382], ["O", 0.6873, 0.855, 0.9639], ["O", 0.984, 0.504, 0.7494], ["O", 0.4837, 0.5176, 0.6508], ["O", 0.2667, 0.9766, 0.9078], ["O", 0.6617, 0.9997, 0.6977], ["Ti", 0.1635, 0.6927, 0.6775], ["O", 0.5665, 0.1695, 0.8593], ["O", 0.8326, 0.4778, 0.912], ["O", 0.1703, 0.6781, 0.9146]]}, "structure_after_r2scan": {"lattice_angstrom": [[9.228, 5.328, 0.0], [-9.228, 5.328, 0.0], [0.0, 0.0, 44.68]], "sites_fractional": [["Si", 0.9989, 0.5028, 0.6134], ["Si", 0.1658, 0.8324, 0.6126], ["Si", 0.0029, 0.0012, 0.6139], ["Si", 0.1648, 0.3304, 0.6128], ["Si", 0.3314, 0.6671, 0.6112], ["Si", 0.3338, 0.1683, 0.6146], ["Si", 0.4988, 0.5022, 0.6152], ["Si", 0.6637, 0.8318, 0.6131], ["Si", 0.502, 0.9997, 0.6132], ["Si", 0.6687, 0.3343, 0.6133], ["Si", 0.8353, 0.6704, 0.6137], ["Si", 0.8306, 0.1668, 0.6141], ["C", 0.1654, 0.6665, 0.5984], ["C", 0.3344, 0.001, 0.6004], ["C", 0.1667, 0.1664, 0.5992], ["C", 0.3315, 0.499, 0.5994], ["C", 0.4988, 0.833, 0.5984], ["C", 0.501, 0.3352, 0.6008], ["C", 0.6667, 0.6667, 0.6], ["C", 0.834, 0.0004, 0.6007], ["C", 0.666, 0.1672, 0.599], ["C", 0.833, 0.5022, 0.5994], ["C", 0.0006, 0.8355, 0.5992], ["C", 0.9989, 0.3339, 0.6003], ["Si", 0.1661, 0.6664, 0.5566], ["Si", 0.3337, 0.0004, 0.5575], ["Si", 0.1666, 0.1663, 0.5571], ["Si", 0.333, 0.4995, 0.5571], ["Si", 0.4997, 0.8333, 0.5566], ["Si", 0.5002, 0.3338, 0.5578], ["Si", 0.6666, 0.6662, 0.5575], ["Si", 0.8337, 0.0, 0.5576], ["Si", 0.6663, 0.1667, 0.557], ["Si", 0.8331, 0.5004, 0.5572], ["Si", 0.9999, 0.8338, 0.557], ["Si", 0.9996, 0.3334, 0.5574], ["C", 0.1667, 0.5, 0.543], ["C", 0.3333, 0.8333, 0.543], ["C", 0.1667, 1.0, 0.543], ["C", 0.3333, 0.3333, 0.543], ["C", 0.5, 0.6667, 0.543], ["C", 0.5, 0.1667, 0.543], ["C", 0.6667, 0.5, 0.543], ["C", 0.8333, 0.8333, 0.543], ["C", 0.6667, 1.0, 0.543], ["C", 0.8333, 0.3333, 0.543], ["C", 0.0, 0.6667, 0.543], ["C", 0.0, 0.1667, 0.543], ["Si", 0.1667, 0.5, 0.5006], ["Si", 0.3333, 0.8333, 0.5006], ["Si", 0.1667, 1.0, 0.5006], ["Si", 0.3333, 0.3333, 0.5006], ["Si", 0.5, 0.6667, 0.5006], ["Si", 0.5, 0.1667, 0.5006], ["Si", 0.6667, 0.5, 0.5006], ["Si", 0.8333, 0.8333, 0.5006], ["Si", 0.6667, 1.0, 0.5006], ["Si", 0.8333, 0.3333, 0.5006], ["Si", 0.0, 0.6667, 0.5006], ["Si", 0.0, 0.1667, 0.5006], ["C", 0.1667, 0.6667, 0.4865], ["C", 0.3333, 0.0, 0.4865], ["C", 0.1667, 0.1667, 0.4865], ["C", 0.3333, 0.5, 0.4865], ["C", 0.5, 0.8333, 0.4865], ["C", 0.5, 0.3333, 0.4865], ["C", 0.6667, 0.6667, 0.4865], ["C", 0.8333, 0.0, 0.4865], ["C", 0.6667, 0.1667, 0.4865], ["C", 0.8333, 0.5, 0.4865], ["C", 0.0, 0.8333, 0.4865], ["C", 0.0, 0.3333, 0.4865], ["Si", 0.1667, 0.6667, 0.4443], ["Si", 0.3333, 0.0, 0.4443], ["Si", 0.1667, 0.1667, 0.4443], ["Si", 0.3333, 0.5, 0.4443], ["Si", 0.5, 0.8333, 0.4443], ["Si", 0.5, 0.3333, 0.4443], ["Si", 0.6667, 0.6667, 0.4443], ["Si", 0.8333, 0.0, 0.4443], ["Si", 0.6667, 0.1667, 0.4443], ["Si", 0.8333, 0.5, 0.4443], ["Si", 0.0, 0.8333, 0.4443], ["Si", 0.0, 0.3333, 0.4443], ["C", 1.0, 0.5, 0.4303], ["C", 0.1667, 0.8333, 0.4303], ["C", 0.0, 0.0, 0.4303], ["C", 0.1667, 0.3333, 0.4303], ["C", 0.3333, 0.6667, 0.4303], ["C", 0.3333, 0.1667, 0.4303], ["C", 0.5, 0.5, 0.4303], ["C", 0.6667, 0.8333, 0.4303], ["C", 0.5, 1.0, 0.4303], ["C", 0.6667, 0.3333, 0.4303], ["C", 0.8333, 0.6667, 0.4303], ["C", 0.8333, 0.1667, 0.4303], ["Si", 1.0, 0.5, 0.3879], ["Si", 0.1667, 0.8333, 0.3879], ["Si", 0.0, 0.0, 0.3879], ["Si", 0.1667, 0.3333, 0.3879], ["Si", 0.3333, 0.6667, 0.3879], ["Si", 0.3333, 0.1667, 0.3879], ["Si", 0.5, 0.5, 0.3879], ["Si", 0.6667, 0.8333, 0.3879], ["Si", 0.5, 1.0, 0.3879], ["Si", 0.6667, 0.3333, 0.3879], ["Si", 0.8333, 0.6667, 0.3879], ["Si", 0.8333, 0.1667, 0.3879], ["C", 0.1667, 0.6667, 0.3738], ["C", 0.3333, 0.0, 0.3738], ["C", 0.1667, 0.1667, 0.3738], ["C", 0.3333, 0.5, 0.3738], ["C", 0.5, 0.8333, 0.3738], ["C", 0.5, 0.3333, 0.3738], ["C", 0.6667, 0.6667, 0.3738], ["C", 0.8333, 0.0, 0.3738], ["C", 0.6667, 0.1667, 0.3738], ["C", 0.8333, 0.5, 0.3738], ["C", 0.0, 0.8333, 0.3738], ["C", 0.0, 0.3333, 0.3738], ["H", 0.1667, 0.6667, 0.3499], ["H", 0.3333, 0.0, 0.3499], ["H", 0.1667, 0.1667, 0.3499], ["H", 0.3333, 0.5, 0.3499], ["H", 0.5, 0.8333, 0.3499], ["H", 0.5, 0.3333, 0.3499], ["H", 0.6667, 0.6667, 0.3499], ["H", 0.8333, 0.0, 0.3499], ["H", 0.6667, 0.1667, 0.3499], ["H", 0.8333, 0.5, 0.3499], ["H", 0.0, 0.8333, 0.3499], ["H", 0.0, 0.3333, 0.3499], ["Si", 0.9974, 0.4961, 0.9998], ["Si", 0.1688, 0.8342, 0.9999], ["Si", 0.9993, 0.9976, 0.0007], ["Si", 0.1682, 0.3334, 0.0008], ["Si", 0.3326, 0.6681, 0.0002], ["Si", 0.3325, 0.1657, 0.0002], ["Si", 0.5008, 0.496, 0.9993], ["Si", 0.6682, 0.8339, 0.0001], ["Si", 0.5012, 0.9984, 0.9991], ["Si", 0.6683, 0.3347, 0.0], ["Si", 0.8321, 0.6657, 0.9991], ["Si", 0.8326, 0.165, 0.0002], ["C", 0.1644, 0.6653, 0.0136], ["C", 0.3354, 0.0004, 0.0136], ["C", 0.1661, 0.1653, 0.0142], ["C", 0.3357, 0.5014, 0.0133], ["C", 0.5012, 0.8332, 0.0139], ["C", 0.4998, 0.3309, 0.014], ["C", 0.6655, 0.6652, 0.0133], ["C", 0.8342, 0.0, 0.0142], ["C", 0.6664, 0.1665, 0.0135], ["C", 0.8336, 0.501, 0.014], ["C", 0.0003, 0.8312, 0.0136], ["C", 0.0002, 0.3312, 0.0139], ["Si", 0.1657, 0.6664, 0.0561], ["Si", 0.3341, 0.0003, 0.0561], ["Si", 0.1663, 0.1662, 0.0564], ["Si", 0.3343, 0.5007, 0.0561], ["Si", 0.5003, 0.8333, 0.0562], ["Si", 0.5, 0.3327, 0.0563], ["Si", 0.666, 0.6661, 0.056], ["Si", 0.8336, 0.0002, 0.0564], ["Si", 0.6662, 0.1665, 0.0561], ["Si", 0.8335, 0.5006, 0.0562], ["Si", 0.9999, 0.8323, 0.0561], ["Si", 0.9999, 0.3326, 0.0563], ["C", 0.1667, 0.5, 0.0703], ["C", 0.3333, 0.8333, 0.0703], ["C", 0.1667, 1.0, 0.0703], ["C", 0.3333, 0.3333, 0.0703], ["C", 0.5, 0.6667, 0.0703], ["C", 0.5, 0.1667, 0.0703], ["C", 0.6667, 0.5, 0.0703], ["C", 0.8333, 0.8333, 0.0703], ["C", 0.6667, 1.0, 0.0703], ["C", 0.8333, 0.3333, 0.0703], ["C", 0.0, 0.6667, 0.0703], ["C", 0.0, 0.1667, 0.0703], ["Si", 0.1667, 0.5, 0.1127], ["Si", 0.3333, 0.8333, 0.1127], ["Si", 0.1667, 1.0, 0.1127], ["Si", 0.3333, 0.3333, 0.1127], ["Si", 0.5, 0.6667, 0.1127], ["Si", 0.5, 0.1667, 0.1127], ["Si", 0.6667, 0.5, 0.1127], ["Si", 0.8333, 0.8333, 0.1127], ["Si", 0.6667, 1.0, 0.1127], ["Si", 0.8333, 0.3333, 0.1127], ["Si", 0.0, 0.6667, 0.1127], ["Si", 0.0, 0.1667, 0.1127], ["C", 0.1667, 0.6667, 0.1268], ["C", 0.3333, 0.0, 0.1268], ["C", 0.1667, 0.1667, 0.1268], ["C", 0.3333, 0.5, 0.1268], ["C", 0.5, 0.8333, 0.1268], ["C", 0.5, 0.3333, 0.1268], ["C", 0.6667, 0.6667, 0.1268], ["C", 0.8333, 0.0, 0.1268], ["C", 0.6667, 0.1667, 0.1268], ["C", 0.8333, 0.5, 0.1268], ["C", 0.0, 0.8333, 0.1268], ["C", 0.0, 0.3333, 0.1268], ["Si", 0.1667, 0.6667, 0.1691], ["Si", 0.3333, 0.0, 0.1691], ["Si", 0.1667, 0.1667, 0.1691], ["Si", 0.3333, 0.5, 0.1691], ["Si", 0.5, 0.8333, 0.1691], ["Si", 0.5, 0.3333, 0.1691], ["Si", 0.6667, 0.6667, 0.1691], ["Si", 0.8333, 0.0, 0.1691], ["Si", 0.6667, 0.1667, 0.1691], ["Si", 0.8333, 0.5, 0.1691], ["Si", 0.0, 0.8333, 0.1691], ["Si", 0.0, 0.3333, 0.1691], ["C", 1.0, 0.5, 0.183], ["C", 0.1667, 0.8333, 0.183], ["C", 0.0, 0.0, 0.183], ["C", 0.1667, 0.3333, 0.183], ["C", 0.3333, 0.6667, 0.183], ["C", 0.3333, 0.1667, 0.183], ["C", 0.5, 0.5, 0.183], ["C", 0.6667, 0.8333, 0.183], ["C", 0.5, 1.0, 0.183], ["C", 0.6667, 0.3333, 0.183], ["C", 0.8333, 0.6667, 0.183], ["C", 0.8333, 0.1667, 0.183], ["Si", 1.0, 0.5, 0.2254], ["Si", 0.1667, 0.8333, 0.2254], ["Si", 0.0, 0.0, 0.2254], ["Si", 0.1667, 0.3333, 0.2254], ["Si", 0.3333, 0.6667, 0.2254], ["Si", 0.3333, 0.1667, 0.2254], ["Si", 0.5, 0.5, 0.2254], ["Si", 0.6667, 0.8333, 0.2254], ["Si", 0.5, 1.0, 0.2254], ["Si", 0.6667, 0.3333, 0.2254], ["Si", 0.8333, 0.6667, 0.2254], ["Si", 0.8333, 0.1667, 0.2254], ["C", 0.1667, 0.6667, 0.2395], ["C", 0.3333, 0.0, 0.2395], ["C", 0.1667, 0.1667, 0.2395], ["C", 0.3333, 0.5, 0.2395], ["C", 0.5, 0.8333, 0.2395], ["C", 0.5, 0.3333, 0.2395], ["C", 0.6667, 0.6667, 0.2395], ["C", 0.8333, 0.0, 0.2395], ["C", 0.6667, 0.1667, 0.2395], ["C", 0.8333, 0.5, 0.2395], ["C", 0.0, 0.8333, 0.2395], ["C", 0.0, 0.3333, 0.2395], ["H", 0.1667, 0.6667, 0.2635], ["H", 0.3333, 0.0, 0.2635], ["H", 0.1667, 0.1667, 0.2635], ["H", 0.3333, 0.5, 0.2635], ["H", 0.5, 0.8333, 0.2635], ["H", 0.5, 0.3333, 0.2635], ["H", 0.6667, 0.6667, 0.2635], ["H", 0.8333, 0.0, 0.2635], ["H", 0.6667, 0.1667, 0.2635], ["H", 0.8333, 0.5, 0.2635], ["H", 0.0, 0.8333, 0.2635], ["H", 0.0, 0.3333, 0.2635], ["O", 0.1545, 0.5329, 0.8617], ["Ti", 0.6715, 0.481, 0.9353], ["O", 0.6718, 0.6665, 0.9155], ["O", 0.475, 0.6593, 0.6951], ["Ti", 0.4696, 0.4458, 0.8351], ["Ti", 0.1412, 0.5988, 0.7709], ["O", 0.836, 0.1525, 0.7418], ["O", 0.1877, 0.8536, 0.9628], ["Ti", 0.6841, 0.1643, 0.6777], ["O", 0.36, 0.4963, 0.9156], ["O", 0.6435, 0.8596, 0.7557], ["O", 0.8489, 0.6809, 0.6506], ["Ti", 0.8279, 0.4869, 0.6782], ["O", 0.1666, 0.3218, 0.6503], ["Ti", 0.3838, 0.4834, 0.7711], ["O", 0.9889, 0.338, 0.9098], ["O", 0.3197, 0.1301, 0.7457], ["Mg", 0.002, 0.1531, 0.8912], ["Ti", 0.6616, 0.0068, 0.9347], ["O", 0.8766, 0.2926, 0.7998], ["O", 0.3395, 0.3672, 0.6954], ["O", 0.4268, 0.83, 0.8087], ["O", 0.4202, 0.5697, 0.8098], ["Ti", 0.182, 0.1613, 0.6778], ["O", 0.3906, 0.8096, 0.8616], ["O", 0.4309, 0.9537, 0.7477], ["Ti", 0.6644, 0.3241, 0.8765], ["O", 0.8141, 0.9817, 0.9149], ["O", 0.1743, 0.5285, 0.6943], ["O", 0.6882, 0.3356, 0.6502], ["O", 0.3332, 0.6383, 0.7587], ["Ti", 0.5215, 0.8397, 0.6758], ["O", 0.6241, 0.4292, 0.8519], ["Ti", 0.8311, 0.8393, 0.9358], ["O", 0.6923, 0.1635, 0.9153], ["O", 0.1619, 0.0873, 0.7941], ["Ti", 0.9899, 0.3714, 0.833], ["O", 0.857, 0.8607, 0.7028], ["O", 0.6944, 0.5141, 0.6972], ["O", 0.8193, 0.1609, 0.9631], ["Ti", 0.1687, 0.0065, 0.937], ["O", 0.1543, 0.8153, 0.6489], ["Mg", 0.1324, 0.1478, 0.8329], ["O", 0.8166, 0.6661, 0.9623], ["Ti", 0.2941, 0.4936, 0.6734], ["O", 0.5143, 0.5176, 0.7422], ["Ti", 0.1123, 0.8885, 0.8771], ["O", 0.6475, 0.28, 0.762], ["Ti", 0.3343, 0.6532, 0.8375], ["O", 0.5037, 0.9868, 0.9621], ["O", 0.1856, 0.3383, 0.9642], ["O", 0.324, 0.1714, 0.6508], ["Ti", 0.529, 0.5178, 0.7013], ["O", 0.2065, 0.332, 0.7649], ["O", 0.9815, 0.4715, 0.9639], ["Ti", 0.1408, 0.139, 0.7547], ["O", 0.0076, 0.692, 0.8711], ["O", 0.5199, 0.9954, 0.6498], ["Ti", 0.8303, 0.2981, 0.7606], ["O", 0.8645, 0.3899, 0.8601], ["O", 0.5472, 0.3548, 0.9094], ["O", 0.5006, 0.4705, 0.9624], ["O", 0.9984, 0.5186, 0.6501], ["O", 0.8052, 0.3301, 0.6988], ["Ti", 0.3124, 0.3351, 0.9386], ["Ti", 0.0249, 0.5448, 0.8869], ["O", 0.3239, 0.6674, 0.6487], ["O", 0.3241, 0.6827, 0.964], ["O", 0.8171, 0.1682, 0.6504], ["O", 0.4631, 0.3707, 0.794], ["O", 0.9968, 0.9818, 0.9638], ["O", 0.43, 0.0782, 0.8029], ["O", 0.1714, 0.9791, 0.6956], ["Ti", 0.8075, 0.9712, 0.733], ["O", 0.504, 0.1376, 0.6971], ["Mg", 0.209, 0.9362, 0.7978], ["O", 0.4966, 0.8278, 0.9166], ["Ti", 0.4688, 0.2158, 0.7754], ["O", 0.0146, 0.2316, 0.848], ["O", 0.1795, 0.1725, 0.9171], ["Ti", 0.3511, 0.0034, 0.7138], ["O", 0.0201, 0.0046, 0.6516], ["O", 0.316, 0.3057, 0.8482], ["O", 0.098, 0.1596, 0.7127], ["O", 0.9497, 0.9898, 0.7568], ["Ti", 0.9757, 0.8353, 0.68], ["Ti", 0.4689, 0.8332, 0.7672], ["O", 0.6434, 0.8263, 0.6493], ["O", 0.9966, 0.8672, 0.9161], ["Ti", 0.8641, 0.3303, 0.9361], ["Ti", 0.3105, 0.799, 0.9359], ["O", 0.2402, 0.9332, 0.843], ["O", 0.1508, 0.5363, 0.809], ["O", 0.9978, 0.6706, 0.6957], ["O", 0.0463, 0.0033, 0.8654], ["O", 0.1518, 0.7645, 0.7749], ["O", 0.3319, 0.83, 0.6948], ["O", 0.4717, 0.6124, 0.862], ["O", 0.6791, 0.3493, 0.9632], ["O", 0.3173, 0.1658, 0.963], ["Ti", 0.5032, 0.6612, 0.9017], ["Ti", 0.4294, 0.9761, 0.8398], ["O", 0.6869, 0.8512, 0.9635], ["O", 0.9783, 0.4752, 0.7509], ["O", 0.4836, 0.5104, 0.6511], ["O", 0.2625, 0.9567, 0.909], ["O", 0.6589, 0.9893, 0.6976], ["Ti", 0.1606, 0.683, 0.6771], ["O", 0.5574, 0.1408, 0.8605], ["O", 0.8208, 0.4637, 0.9124], ["O", 0.1715, 0.6637, 0.9147]]}, "definitions": "The barrier for holes is the channel's valence edge less the insulator's, and that for electrons is the insulator's conduction edge less the channel's. By our own rule, the glass's valence edge passes over one filled level for every 20 anions, which in oxides usually puts it 0.2 to 0.7 eV under the highest, and with nitrogen can put it further. Its conduction edge passes over up to as many empty levels that are spread over fewer than ten atoms.", "run_times": ["r²SCAN and HSE06 on the channel's crystal (8 atoms): 8 s on 16 vCPUs (Intel Xeon).", "melt, quench and vibrations of the glass with PET-MAD, 6 runs (107 atoms): 1,479 to 1,655 s each on 4 vCPUs (Intel Xeon).", "r²SCAN relaxation of the glass in the DFT code, 6 runs (107 atoms): 259 to 1,138 s each on 16 vCPUs (Intel Xeon).", "levels of the glass in the DFT code, once with HSE06 and twice with dielectric-dependent PBE0, 6 runs (107 atoms): 349 to 669 s each on 16 vCPUs (AMD EPYC, Intel Xeon).", "melt and quench of the insulator on the channel with PET-MAD, 10 runs (279 atoms): 1,366 to 5,157 s each on 16 vCPUs (AMD EPYC).", "r²SCAN relaxation of the stack in the DFT code, 10 runs (375 atoms): 208 to 536 s each on 16 vCPUs (Intel Xeon)."]}